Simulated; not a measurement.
{"formula": "Li2Mg2Rh2InGa", "space_group": "P-4m2", "property": "electric field gradients and quadrupole couplings", "method": {"name": "r²SCAN", "program": "dft", "known_error": "In our tests on 74 crystals, 83 quadrupole couplings of various elements lay typically 10% from the measured ones, and within 25% four times in five, though small ones can be far off."}, "notes": ["The gradients are for atoms at rest. Vzz is the tensor's principal value of largest size. A coupling is the size of eQVzz/h, for the isotope's tabulated quadrupole moment Q (Stone, IAEA, INDC(NDS)-0833, 2021). A site's number counts its element's sites in the structure's order.", "Spin–orbit coupling is left out, which can move the gradients at and beside In. In our tests it moved some heavy elements' by next to nothing, and Bi's in Bi₂Se₃ by over half."], "caution": "Some of these results are doubtful; see the notes after them.", "structure": {"cell": {"a": 4.416, "c": 6.297}, "sites": [["Li", "2g", 0, 0.5, 0.2645], ["Mg", "1a", 0, 0, 0], ["Mg", "1c", 0.5, 0.5, 0.5], ["Rh", "2g", 0, 0.5, 0.7339], ["In", "1b", 0.5, 0.5, 0], ["Ga", "1d", 0, 0, 0.5]], "relaxed_in": "r²SCAN", "starting_structure": "a calculated one from the Open Quantum Materials Database"}, "values": {"sites": {"Li": {"Vzz_1e21_V_per_m2": -0.03}, "Mg1": {"Vzz_1e21_V_per_m2": -0.03}, "Mg2": {"Vzz_1e21_V_per_m2": 0.06, "asymmetry": 0.0, "isotope": "25Mg", "quadrupole_coupling_size_MHz": 0.288, "highest_NQR_line_MHz": 0.086}, "Rh": {"Vzz_1e21_V_per_m2": null}, "In": {"Vzz_1e21_V_per_m2": -1.42, "asymmetry": 0.0, "isotope": "115In", "quadrupole_coupling_size_MHz": 26.6, "highest_NQR_line_MHz": 4.43}, "Ga": {"Vzz_1e21_V_per_m2": 0.87, "asymmetry": 0.0, "Vzz_axis": "along c", "isotope": "69Ga", "quadrupole_coupling_size_MHz": 3.62, "highest_NQR_line_MHz": 1.81}}}, "ground_state": {"method": "r²SCAN", "program": "dft", "energy_above_hull_meV_per_atom": 14, "magnetic_order": "none"}, "notes_on_the_results": {"notes": ["In 10²¹ V/m², Vzz comes out as −0.05 (asymmetry 0.84) at Rh. That isn't given as a value, since it changes much with the k-points.", "By Löwdin's projections, Ga's p orbital along the axis of Vzz holds 0.94 electrons, and the two across it 0.95 each on average. These counts move charge from anions to cations, so they compare only between sites with like neighbours, and to about 0.03 electron. In our tests an imbalance of under 0.2 electron followed the gradient poorly.", "At Li, Mg1, Mg2 and In, a coarser mesh of k-points may change the gradient by up to a quarter, or by 0.04 × 10²¹ V/m² where it is small.", "At Li the asymmetry comes out as 0.66, and 7Li's coupling and highest NQR line as 0.025 and 0.013 MHz. Only Vzz is given as a value, and it shows only that the gradient is near zero, since in a metal so small a one may be mostly the k-mesh's noise.", "At Mg1 the asymmetry comes out as 0.00, and 25Mg's coupling and highest NQR line as 0.121 and 0.036 MHz. Only Vzz is given as a value, and it shows only that the gradient is near zero, since in a metal so small a one may be mostly the k-mesh's noise.", "Where the asymmetry is near 1, Vzz's sign and axis say little."]}, "run_times": {"this_property": ["r²SCAN single point with electric field gradients (8 atoms, 3,042 k-points): 12 s on 16 vCPUs (AMD EPYC).", "r²SCAN single point with electric field gradients (8 atoms, 1,400 k-points): 32 s on 4 vCPUs (Intel Xeon).", "r²SCAN single point (8 atoms, 720 k-points): 39 s on 4 vCPUs (Intel Xeon).", "Together these used 7.9 vCPU-minutes."]}}